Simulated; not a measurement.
{"formula": "MgGeO3", "space_group": "R-3", "property": "point defect", "of": {"defect": "Ge vacancy"}, "method": {"name": "HSE06 supercell at one k-point, with the atoms held where r²SCAN left them after a search in PBEsol, and corrected for its size", "program": "VASP 6.6.1, with our DFT code for the band gap and the permittivities, and pydefect 0.10.1 for the correction", "known_error": "This sort of defect wasn't checked systematically, but donors' levels deeper than 0.1 eV were 0.3 eV from measured ones on average, and anion vacancies' 0.5 eV; it binds localised holes less deeply than our study in r²SCAN, by up to 2 eV in the widest gaps."}, "notes": ["Only the nearest neighbours are listed, so longer bonds may be left out.", "The remaining notes are on the crystal's structure and ground state.", "The measured crystal that matches it was made under high pressure, and may be only metastable at normal pressure.", "A real form can lie above another if it is made at high pressure or temperature. DFT can also misrank two forms, as r²SCAN puts rutile above anatase, and hcp Co above bcc.", "The gap in r²SCAN is typically 20 to 30% too narrow, by our tests."], "caution": "Some of these results are doubtful; see the notes after them.", "values": {"host_band_gap_eV": 5.94, "stable_charges": null, "transition_levels": [{"charges": "+2/+1", "above_valence_band_eV": null, "below_conduction_band_eV": null}, {"charges": "+1/0", "above_valence_band_eV": null, "below_conduction_band_eV": null}, {"charges": "0/-3", "above_valence_band_eV": null, "below_conduction_band_eV": null}, {"charges": "-3/-4", "above_valence_band_eV": 3.73, "below_conduction_band_eV": 2.2}]}, "structure": {"cell": {"a": 4.943, "c": 13.749}, "sites": [["Mg", "6c", 0, 0, 0.1415], ["Ge", "6c", 0, 0, 0.3463], ["O", "18f", 0.0175, 0.3759, 0.9227]], "relaxed_in": "r²SCAN", "starting_structure": "a measured one from the Crystallography Open Database"}, "ground_state": {"method": "r²SCAN", "program": "our DFT code", "energy_above_hull_meV_per_atom": 9, "magnetic_order": "none"}, "notes_on_the_results": {"notes": ["Charges from +4 to −4 were calculated, in a supercell of 80 atoms whose images lie 9.9 Å apart. There, at one mean-value k-point, away from Γ, VASP relaxed 76 defect structures with PBEsol, and then, with r²SCAN, the best at each charge that the defect held. A relaxation stops, often at its first step in the second functional, once it is predicted to gain under 4 meV more in the first or 8 meV in the second, and that gain is counted. One that runs out of steps may have up to 50 meV left. The size correction (after Kumagai and Oba) uses a static permittivity of 10.2.", "VASP then ran HSE06 on five of the defect's structures and on the perfect cell, with the atoms held. Those are the states that were stable in r²SCAN or might become so, and the hybrid hasn't tested any other charge. The valence-band top is the perfect cell's highest level, moved by r²SCAN's step from its k-point to the true top, and the gap of 5.9 eV is HSE06's by our DFT code.", "As the Fermi level rises through the gap, the defect's charge seems to go from +2 to +1, then 0, then −3, then −4. (+2/+1) isn't settled, and came out 0.08 eV above the valence-band top and 5.85 eV below the conduction-band bottom. (+1/0) isn't settled, and came out 1.88 eV above the valence-band top and 4.06 eV below the conduction-band bottom. (0/−3) isn't settled: at a charge of −1, a further hole may well be held like the one before it, but this method can't show by how much. The charge of 0 may not be stable at all, since the state at a charge of −2 may lie lower. (−3/−4) lies 3.73 eV above the valence-band top and 2.20 eV below the conduction-band bottom.", "Counting from the valence-band top, the study from r²SCAN's energies, in the same gap, has (+2/+1) at 0.79 eV; (+1/0) at 1.95 eV; (0/−3) unsettled at 2.71 eV; (−3/−4) at 4.54 eV. That study's energy at a charge of −3 isn't plain r²SCAN's, whose self-interaction tends to spread a carrier. The trapped hole's energy is taken from its orbital, as calculated in the same structure without that carrier. Not all of that study's levels are settled.", "At a charge of −4, its 6 nearest O (at first 1.86 to 1.95 Å away) move about 0.2 Å outwards. At a charge of −3, with one unpaired electron and 72% of the atoms' spin on one O, its 6 nearest O (at first 1.86 to 1.95 Å away) move about 0.2 Å outwards. At a charge of 0, one O atom nearby moves 1.7 Å, into the empty site, and then has 2 O at 1.48 Å. At a charge of +1, with one unpaired electron and 77% of the atoms' spin on two O, one O atom nearby moves 1.8 Å, into the empty site, and then has 2 O at 1.34 to 1.39 Å. At a charge of +2, one O atom nearby moves 1.7 Å, into the empty site, and then has 2 O at 1.31 to 1.39 Å.", "At a charge of +2, HSE06 leaves a force of 1.8 eV/Å, net of any in the perfect cell, on an atom, so that state might gain up to some tenths of an eV by relaxing. With self-interaction taken out, the study in r²SCAN traps a hole 4.54 eV from the valence-band top, at a charge of −3. Methods can differ by half an eV or more on such a carrier, even on one structure.", "At a charge of −2 or above, the vacancy's holes can bond the anions around it in many ways. So further starting structures brought those anions together, or moved one towards the empty site. The most promising new structures, if any, were also relaxed in r²SCAN, and count where it finds them clearly lower. A still lower one isn't ruled out. That near the valence-band top, and at so high a charge, (+2/+1) may not lie in the gap at all, given the error of the correction for the cell's size.", "These further numbers aren't settled. By HSE06's own states, at +2, +1, 0, −3 and −4, (0/−3) lies 2.93 eV below the conduction-band bottom.", "The study in r²SCAN has these doubts, which the hybrid hasn't tested. With the Fermi level at the conduction-band bottom, Mg on Ge's site and a distant vacancy of Mg together cost 4.0 eV less, so there this vacancy may turn into such a pair.", "HSE06 often makes so wide a gap too narrow, by a few tenths of an eV or, in the widest, by over 2 eV, so levels may lie further from one edge or both than is given, and one just inside the true gap may be missed.", "The remaining notes are on the crystal's structure and ground state.", "The crystal lies 9 meV per atom above another structure of this formula, a measured one (COD 9000963) in space group C2/c."]}, "run_times": {"this_property": ["Our DFT code, r²SCAN single point (10 atoms, 100 k-points): 6 s on 4 vCPUs (AMD EPYC).", "Our DFT code, HSE06 single point with band energies (10 atoms, 4×4×4 k-mesh, bands at 2 k-points): 13 s on 16 vCPUs (AMD EPYC).", "Our DFT code, r²SCAN single point with band energies (10 atoms, 6×6×6 k-mesh, bands at 4 k-points): 7 s on 4 vCPUs (AMD EPYC).", "Our DFT code, r²SCAN DFPT Γ-point phonons, permittivity and Born charges with their ground state (10 atoms, 100 k-points, further k-points of its own for the field's response): 8 s on 16 vCPUs (AMD EPYC).", "pydefect, finite-size charge corrections, 85 runs: 2 to 3 s each on 4 vCPUs, summing to 3.2 min.", "Its runs, timed or not, include those on the perfect crystal, and the semilocal search for the defect's structures."]}}